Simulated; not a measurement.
{"formula": "PbMoO4", "space_group": "I4_1/a", "property": "the band gap in the modified Becke–Johnson potential, a semilocal stand-in for a hybrid", "method": {"name": "the mBJ potential, starting from the crystal as relaxed in r²SCAN", "program": "VASP 6.6.1", "run_in": "mBJ", "in_general": "Tran and Blaha's potential (2009) is made for gaps. It is self-consistent on the ground state's structure and magnetic order, without spin–orbit coupling. In our tests against measured gaps, it erred by 0.2 eV without bias for 29 common s–p semiconductors, where r²SCAN was 0.55 too low. mBJ averaged 0.7 too low for wide-gap insulators, 0.4 for empty d shells and 1.3 for copper(I). Open d shells can be far off. VASP gives the potential and its levels, and our own scripts find the band edges.", "caveats": ["The authors of mBJ fitted its two parameters to the measured band gaps of 23 solids, and this crystal may have been among them."]}, "structure": {"origin_choice": 2, "cell": {"a": 5.455, "c": 12.067}, "sites": [["Pb", "4a", 0, 0.25, 0.125], ["Mo", "4b", 0, 0.25, 0.625], ["O", "16f", 0.1385, 0.0165, 0.7063]], "relaxed_in": "r²SCAN", "starting_structure": "a measured one from the Crystallography Open Database"}, "values": {"band_gap_in_mBJ_in_eV": 3.09, "excess_of_the_least_direct_gap_over_the_band_gap_in_mBJ_in_eV": 0.15}, "notes_on_the_results": {"notes": ["Band gap in mBJ, by VASP, on the structure that r²SCAN gave: 3.09 eV, indirect, from a point near k = (0.33, 0.41, 0) to a point near k = (0.5, 0.06, 0). The least direct gap is 3.24 eV, at a point near k = (0.47, 0, 0). Here k is in the reciprocal axes of the conventional cell.", "The potential's strength c, which follows from the cell's mean of |∇ρ|/ρ, is 1.41. Becke and Johnson's own potential has c = 1.", "Band gap in r²SCAN itself, by our DFT code in the ground state: 2.99 eV, indirect, from a point near k = (0.34, 0.4, 0) to a point near k = (0.47, 0.03, 0.08)."]}, "run_times": {"this_calculation": ["VASP, mBJ ground state and band-edge search (12 atoms, 75 k-points): 3.9 min on 16 vCPUs (AMD EPYC)."]}}